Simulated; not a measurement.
{"formula": "SrYAgSe2S", "space_group": "Cmcm", "property": "Seebeck coefficient against doping and temperature", "of": {"carriers": "electrons"}, "method": {"name": "Boltzmann equation at a constant relaxation time, on HSE06's bands with spin–orbit coupling, as our own script fitted them to its levels and r²SCAN's", "program": "The DFT code and BoltzTraP2 26.3.1", "known_error": "In our only tests with gaps over 1 eV in r²SCAN, on three oxides and TiCoSb, whose gaps reach 2.2 eV, it fell short of all 14 measured coefficients, typically by a third. Our checks add no k-points between the lines that a note describes, so a value can occasionally be off by several times what they show, above all where many bands cross near an edge, as in a supercell."}, "notes": ["Each mass is that of one parabolic band with as many electrons and the same conductivity or Seebeck coefficient.", "The values without an axis are for grains of all orientations side by side.", "While one sign of carrier conducts, the coefficient depends on how the relaxation time changes with energy, and not on its length. The second set of values has scattering in proportion to the density of states, which in doped crystals missed measurements by more, nearly always falling short, and sometimes had the wrong sign.", "The highest power factor is sought among the dopings of 10¹⁷ to 10²¹ per cm³ that give the coefficient the carriers' own sign, and leave the Fermi level within 0.5 eV of the gap.", "Doping only moves the Fermi level in the static crystal's bands, which is crude at 10²¹ per cm³. Phonon drag and polarons are left out, and whether the crystal can be so doped or so heated isn't calculated.", "The remaining notes are on the crystal's structure and ground state.", "r²SCAN puts Cu's and Ag's filled d levels too high, so such a compound's gap is typically 0.6 to 1.1 eV too narrow, and can close."], "structure": {"cell": {"a": 4.161, "b": 13.646, "c": 10.41}, "sites": [["Ag", "4c", 0, 0.4753, 0.25], ["Sr", "4c", 0, 0.7426, 0.25], ["Y", "4a", 0, 0, 0], ["Se", "8f", 0, 0.3572, 0.0538], ["S", "4c", 0, 0.0826, 0.25]], "relaxed_in": "r²SCAN", "starting_structure": "a calculated one from the Open Quantum Materials Database"}, "values": {"net_doping_per_cm3": [1e+18, 1e+19, 1e+20, 1e+21], "seebeck_coefficient_microvolt_per_K": {"300 K": [-437, -244, -90, -27], "600 K": [-534, -338, -159, -52], "900 K": [-594, -397, -210, -74]}, "seebeck_coefficient_with_scattering_by_density_of_states_microvolt_per_K": {"300 K": [-389, -198, -55, -4], "600 K": [-477, -282, -108, -16], "900 K": [-531, -334, -150, -29]}, "seebeck_coefficient_by_axis_microvolt_per_K": {"a": {"300 K": [-440, -247, -94, -31], "600 K": [-540, -344, -166, -60], "900 K": [-603, -406, -220, -85]}, "b": {"300 K": [-437, -244, -89, -17], "600 K": [-532, -335, -155, -34], "900 K": [-586, -389, -200, -50]}, "c": {"300 K": [-430, -237, -81, -21], "600 K": [-519, -323, -143, -40], "900 K": [-574, -377, -190, -62]}}, "conductivity_over_relaxation_time_1e18_per_ohm_m_s": {"300 K": [0.046, 0.46, 4.4, 36], "600 K": [0.044, 0.44, 4.2, 35], "900 K": [0.042, 0.42, 4.1, 34]}, "conductivity_over_relaxation_time_by_axis_1e18_per_ohm_m_s": {"a": {"300 K": [0.073, 0.73, 7.1, 69], "600 K": [0.072, 0.71, 7.1, 68], "900 K": [0.071, 0.71, 7.0, 67]}, "b": {"300 K": [0.04, 0.39, 3.7, 26], "600 K": [0.037, 0.37, 3.6, 25], "900 K": [0.035, 0.35, 3.3, 23]}, "c": {"300 K": [0.026, 0.26, 2.2, 13], "600 K": [0.023, 0.23, 2.0, 13], "900 K": [0.02, 0.2, 1.9, 12]}}, "fermi_level_above_the_conduction_band_bottom_eV": {"300 K": [-0.07, 0.0, 0.11, 0.44], "600 K": [-0.19, -0.07, 0.09, 0.43], "900 K": [-0.34, -0.15, 0.05, 0.42]}, "conductivity_mass_in_electron_masses": {"300 K": [0.61, 0.61, 0.65, 0.79], "600 K": [0.64, 0.64, 0.67, 0.8], "900 K": [0.67, 0.68, 0.69, 0.83]}, "seebeck_mass_in_electron_masses": {"300 K": [0.65, 0.65, 0.69, 0.89], "600 K": [0.68, 0.69, 0.72, 0.87], "900 K": [0.73, 0.73, 0.75, 0.85]}, "highest_power_factor_over_relaxation_time_1e10_W_per_m_K2_s": {"300 K": 3.7, "600 K": 11, "900 K": 22}, "doping_at_that_power_factor_per_cm3": {"300 K": 5e+19, "600 K": 2e+20, "900 K": 4e+20}, "seebeck_coefficient_at_that_power_factor_microvolt_per_K": {"300 K": -126, "600 K": -113, "900 K": -121}, "gap_of_these_bands_eV": 2.24}, "ground_state": {"method": "r²SCAN", "program": "dft", "energy_above_hull_meV_per_atom": 19, "magnetic_order": "none"}, "notes_on_the_results": {"notes": ["The bands are r²SCAN's, corrected by a fit to HSE06's own levels at 36 k-points. Near the edges the fit misses a point that is left out of it by about 3 meV, on average.", "The bands have a gap of 2.24 eV, against a gap of 1.79 eV in r²SCAN with spin–orbit coupling.", "Within 0.3 eV of their bottom, the conduction bands have minima at the zone-boundary point k = (0, 1, 0) (one valley). Here k is in the reciprocal axes of the conventional cell. Valleys with a barrier of under 15 meV between them count as one. Where two bands cross, the interpolation can make the crossing look like a valley.", "The sums count the calculated bands' states within 1.2 eV of the band edges, with BoltzTraP2's limit on the Fermi function's argument (fd._FD_XMAX) set to 60. For the second set, our script finds the mean squared velocity at each energy in bins of 0.005 meV, on up to eight randomly shifted k-meshes.", "BoltzTraP2 interpolated the bands from 309 k-points that symmetry leaves distinct, and misses further points near the edges by about 1 meV. The crystal's lattice planes lie up to 10.4 Å apart, so each k-point near a band edge was put on a line of 12 across the zone, at right angles to those planes. As a check, the sums were repeated with lines of half as many, and with a Fourier series that is smoother from one line to the next, each time with other random shifts. That changes the given tables of Seebeck coefficients and conductivities by 4% or less, with a coefficient's size taken as at least 86 μV/K and at most 500."]}, "run_times": {"this_property": ["r²SCAN+SOC single point with band energies, 6 runs (12 atoms, 48 k-points): from 7 s (bands at 5 k-points) to 59 s (bands at 58 k-points) on 16 vCPUs, summing to 2.8 min.", "Gaussian-process model of a hybrid's correction to the bands, 3 runs: 1 to 2 s each on 4 vCPUs (AMD EPYC), summing to 5 s.", "HSE06+SOC single point with band energies, 2 runs (12 atoms, 12 k-points, light settings): 1.8 min (bands at 12 k-points) and 2.0 min (bands at 18 k-points) on 16 vCPUs (AMD EPYC).", "r²SCAN+SOC single point with band energies, 2 runs (12 atoms, 48 k-points): 47 s (bands at 77 k-points) and 60 s (bands at 78 k-points) on 16 vCPUs (Intel Xeon).", "BoltzTraP2, band interpolation and Boltzmann transport, 3 runs (12 atoms, 9 bands): from 6 s (205 irreducible k-points) to 8 s (309 irreducible k-points) on 4 vCPUs (AMD EPYC), summing to 21 s.", "BoltzTraP2, band interpolation and search for valleys (12 atoms, 9 bands, 160 irreducible k-points): 2 s on 4 vCPUs (AMD EPYC).", "Together these used 2.3 vCPU-hours."]}}